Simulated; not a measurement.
{"conductor": "Co (fcc)", "space_group": "Fm-3m (225)", "shape": "a free-standing (110) film", "atoms_in_the_bare_cut's_repeat": "Co24", "nominal_thickness_nm_at_PBEsol's_lattice": 2.94, "series": ["The (110) films of Co (fcc)", "Conductors' bare films of about 3 nm in thickness"], "about": "The ballistic conductance counts the channels that are open along the current, with the atoms at rest. It's the most that this perfect periodic structure could pass, with ideal contacts, and isn't a resistivity: a real line conducts far less once it's longer than a mean free path, and roughness can scatter its surface's states most.", "method": "Plane-wave PAW DFT in VASP, in PBEsol, r²SCAN and RPBE, at 450 eV, with the datasets Co, about 15 Å of vacuum and no dipole correction. The structure is PBEsol's, and in r²SCAN and RPBE it's scaled evenly to that method's own bulk volume, without being relaxed again. The self-consistent run, which gives the work function, has a Gaussian smearing of 0.06 eV, and k-points that span 60 Å or more. In its fixed potential we took the bands and their slopes at 247 k-points in PBEsol. Our own script then continued each level linearly across its cell of that mesh, found the chemical potential at 300 K, and averaged the number of open channels over the electrons' energies. The bulk's values are calculated likewise, along the same direction. The nominal thickness is that of a layer that holds the conductor's atoms at the bulk's mean volume for an atom. The excess energy is at 0 K, over as much of the bulk crystal as its atoms make. 1 fΩ m² is 10⁻¹⁵ Ω m², and one quantum is 77.5 µS.", "structure_found_by": "It's a flat cut through the crystal. It keeps PBEsol's bulk lattice along its plane, in the shortest repeat. PBEsol relaxed all its atoms, both as cut and from a shaken start with no symmetry. The shaken one ended no lower, to within 8 meV, so PBEsol then relaxed the other. Longer repeats and other packings weren't searched, so it needn't be the lowest form, and a real film might reconstruct or break up. PBEsol's relaxation has 0.1 eV of smearing, and k-points that span 40 Å or more. With those it also tried a start with parallel moments and one with mixed signs, and larger moments where a start didn't settle. As in the bulk, it was relaxed with moments, and the lowest state was kept. The other methods start from its moments. Each method's final run also started from larger moments, whose state is taken, with no further relaxation, if it's over 3 meV lower. Another magnetic order may be lower still.", "tests": "Our sums gave free electrons' exact conductance within 1% in one, two and three dimensions, but they can miscount at a node or a small gap, usually upwards, unless the mesh there is very fine. Several metals' bulk conductances are within about 1% of those that a second code, our DFT code, gave by another method, and CoSi's and CuAl2's within 3%. A finer mesh moved most tested bulks' by at most about 1%. In seven films, of Cu, Ru, Mo, NiAl, MoP, CoSi and NbAs, a cutoff of 600 eV, 5 Å more vacuum, denser k-points or a finer mesh for the bands moved r²SCAN's conductance by at most 1.1%, its excess energy by 0.4% and its work function by 0.03 eV (0.7%). ", "lab_check": "The conductance hasn't been checked against measurements. The work functions missed our check, on 24 clean faces of ten elements, in films of 1.5 nm or more, against Derry, Kern and Worth's recommended values (as arXiv:1902.07811 quotes them). On average r²SCAN's were 0.28 eV (5.9%) off, PBEsol's 0.20 eV (4.2%) and RPBE's 0.41 eV (8.7%), mostly too low, where our mark was 5%. Their changes between faces were 38 to 43% off, against a mark of 35%, though about 89% had the right sign.", "doubts": ["Some of these results are doubtful; see the notes after them."], "results": {"PBEsol": {"ballistic_conductance_along": {"[1-10]": {"in_quanta_of_2e2_over_h_per_nm_of_width": 52.2, "per_area_of_the_cross_section_per_fOhm_m2": 1.38, "the_bulk's_per_fOhm_m2": 1.66, "over_the_bulk's": 0.828, "quanta_with_the_chemical_potential_shifted_by_eV": {"-0.2": 47.5, "-0.1": 50.3, "+0.1": 53.4, "+0.2": 53.7}, "percent_in_the_up_spin": 38, "conductivity_over_the_bulk's_if_all_states_had_one_lifetime": 0.798}, "[001]": {"in_quanta_of_2e2_over_h_per_nm_of_width": 53.6, "per_area_of_the_cross_section_per_fOhm_m2": 1.41, "the_bulk's_per_fOhm_m2": 1.74, "over_the_bulk's": 0.811, "quanta_with_the_chemical_potential_shifted_by_eV": {"-0.2": 48.8, "-0.1": 51.8, "+0.1": 53.1, "+0.2": 51.6}, "percent_in_the_up_spin": 30, "conductivity_over_the_bulk's_if_all_states_had_one_lifetime": 0.707}}, "density_of_states_at_the_chemical_potential_per_eV_and_atom_of_the_conductor": 1.17, "the_bulk's_density_of_states": 1.17, "work_function_eV": 4.52, "excess_energy_eV_per_atom": 0.127, "excess_energy_per_nominal_surface_J_m2": 2.88, "moments_in_the_atoms'_spheres_muB": {"least": 1.59, "most": 1.82, "sum": 39.04}}, "r²SCAN": {"lengths_scaled_by": 1.0144, "ballistic_conductance_along": {"[1-10]": {"in_quanta_of_2e2_over_h_per_nm_of_width": 44.8, "per_area_of_the_cross_section_per_fOhm_m2": 1.16, "the_bulk's_per_fOhm_m2": 1.3, "over_the_bulk's": 0.896, "quanta_with_the_chemical_potential_shifted_by_eV": {"-0.2": 45.8, "-0.1": 45.0, "+0.1": 45.3, "+0.2": 46.0}, "percent_in_the_up_spin": 49, "conductivity_over_the_bulk's_if_all_states_had_one_lifetime": 0.895}, "[001]": {"in_quanta_of_2e2_over_h_per_nm_of_width": 42.0, "per_area_of_the_cross_section_per_fOhm_m2": 1.09, "the_bulk's_per_fOhm_m2": 1.26, "over_the_bulk's": 0.868, "quanta_with_the_chemical_potential_shifted_by_eV": {"-0.2": 39.2, "-0.1": 40.4, "+0.1": 43.9, "+0.2": 45.7}, "percent_in_the_up_spin": 39, "conductivity_over_the_bulk's_if_all_states_had_one_lifetime": 0.702}}, "density_of_states_at_the_chemical_potential_per_eV_and_atom_of_the_conductor": 0.673, "the_bulk's_density_of_states": 0.623, "work_function_eV": 4.54, "excess_energy_eV_per_atom": 0.123, "excess_energy_per_nominal_surface_J_m2": 2.72, "moments_in_the_atoms'_spheres_muB": {"least": 1.84, "most": 1.99, "sum": 45.26}}, "RPBE": {"lengths_scaled_by": 1.0254, "ballistic_conductance_along": {"[1-10]": {"in_quanta_of_2e2_over_h_per_nm_of_width": 50.6, "per_area_of_the_cross_section_per_fOhm_m2": 1.3, "the_bulk's_per_fOhm_m2": 1.59, "over_the_bulk's": 0.817, "quanta_with_the_chemical_potential_shifted_by_eV": {"-0.2": 45.9, "-0.1": 47.7, "+0.1": 52.1, "+0.2": 53.2}, "percent_in_the_up_spin": 40, "conductivity_over_the_bulk's_if_all_states_had_one_lifetime": 0.82}, "[001]": {"in_quanta_of_2e2_over_h_per_nm_of_width": 52.2, "per_area_of_the_cross_section_per_fOhm_m2": 1.34, "the_bulk's_per_fOhm_m2": 1.64, "over_the_bulk's": 0.817, "quanta_with_the_chemical_potential_shifted_by_eV": {"-0.2": 45.7, "-0.1": 49.1, "+0.1": 52.6, "+0.2": 51.8}, "percent_in_the_up_spin": 30, "conductivity_over_the_bulk's_if_all_states_had_one_lifetime": 0.715}}, "density_of_states_at_the_chemical_potential_per_eV_and_atom_of_the_conductor": 1.25, "the_bulk's_density_of_states": 1.24, "work_function_eV": 4.21, "excess_energy_eV_per_atom": 0.1, "excess_energy_per_nominal_surface_J_m2": 2.17, "moments_in_the_atoms'_spheres_muB": {"least": 1.68, "most": 1.87, "sum": 41.2}}}, "agreement_on_the_conductance_per_area": {"[1-10]": {"range_across_methods_as_percent_of_their_mean": 17, "it_is": "below the bulk's in every method"}, "[001]": {"range_across_methods_as_percent_of_their_mean": 25, "it_is": "below the bulk's in every method"}}, "inside_the_film": {"about": "In PBEsol. The shares of the conductance along [1-10] weigh each state by its projections on the atoms' spheres, which favour d orbitals.", "layers": 24, "spacings_of_the_top_layers_in_the_bulk_and_here_A": [[1.224, 1.063], [1.224, 1.27], [1.224, 1.22]], "percent_of_the_conductance_by_layer_from_the_top": [["Co", 3.9], ["Co", 3.5], ["Co", 4.3], ["Co", 3.9], ["Co", 4.2], ["Co", 4.2], ["Co", 4.4], ["Co", 4.3], ["Co", 4.3], ["Co", 4.3], ["Co", 4.3], ["Co", 4.3], ["Co", 4.3], ["Co", 4.3], ["Co", 4.3], ["Co", 4.3], ["Co", 4.3], ["Co", 4.4], ["Co", 4.2], ["Co", 4.2], ["Co", 3.9], ["Co", 4.3], ["Co", 3.6], ["Co", 4.0]], "surface_states": {"about": "States with over three quarters of their weight within 5 Å of the outermost atoms. We haven't tested which of them are topological.", "percent_of_the_conductance": 3, "percent_of_the_atoms_that_lie_there": 42}}, "structure_in_PBEsol": {"repeat_A": [[2.4482, 0.0, 0.0], [0.0, 3.4623, 0.0]], "currents'_directions": {"[1-10]": [1.0, 0.0, 0.0], "[001]": [0.0, 1.0, 0.0]}, "atoms_A": [["Co", 1.224, 1.731, 7.624], ["Co", 0.0, 0.0, 8.688], ["Co", 1.224, 1.731, 9.958], ["Co", 0.0, 0.0, 11.178], ["Co", 1.224, 1.731, 12.418], ["Co", 0.0, 0.0, 13.636], ["Co", 1.224, 1.731, 14.863], ["Co", 0.0, 0.0, 16.089], ["Co", 1.224, 1.731, 17.316], ["Co", 0.0, 0.0, 18.539], ["Co", 1.224, 1.731, 19.763], ["Co", 0.0, 0.0, 20.988], ["Co", 1.224, 1.731, 22.212], ["Co", 0.0, 0.0, 23.437], ["Co", 1.224, 1.731, 24.661], ["Co", 0.0, 0.0, 25.884], ["Co", 1.224, 1.731, 27.111], ["Co", 0.0, 0.0, 28.337], ["Co", 1.224, 1.731, 29.564], ["Co", 0.0, 0.0, 30.782], ["Co", 1.224, 1.731, 32.022], ["Co", 0.0, 0.0, 33.242], ["Co", 1.224, 1.731, 34.512], ["Co", 0.0, 0.0, 35.576]], "their_moments_muB": [1.82, 1.58, 1.64, 1.62, 1.6, 1.61, 1.6, 1.61, 1.6, 1.61, 1.6, 1.61, 1.61, 1.6, 1.61, 1.6, 1.61, 1.6, 1.61, 1.6, 1.62, 1.64, 1.58, 1.82]}, "notes_on_the_results": {"doubts": ["A start with moments didn't settle or gave no result, so a lower magnetic state may be missed."]}, "run_times": ["PBEsol relaxation of a bulk crystal, in VASP, 2 runs (1 atoms): 10 to 25 s each on 16 vCPUs (AMD EPYC).", "PBEsol bands of a bulk crystal, in VASP (1 atoms): 62 s on 16 vCPUs (AMD EPYC).", "r²SCAN relaxation of a bulk crystal, in VASP, 2 runs (1 atoms): 33 to 88 s each on 16 vCPUs (AMD EPYC, Intel Xeon).", "r²SCAN bands of a bulk crystal, in VASP (1 atoms): 615 s on 16 vCPUs (Intel Xeon).", "RPBE relaxation of a bulk crystal, in VASP, 2 runs (1 atoms): 8 to 26 s each on 16 vCPUs (AMD EPYC, Intel Xeon).", "RPBE bands of a bulk crystal, in VASP (1 atoms): 93 s on 16 vCPUs (AMD EPYC).", "PBEsol relaxation of a film, in VASP, 3 runs (24 atoms): 2,490 to 8,299 s each on 16 vCPUs (AMD EPYC, Intel Xeon).", "PBEsol single point of a film, in VASP, 4 runs (24 atoms): 1,795 to 33,823 s each on 16 vCPUs (Intel Xeon).", "PBEsol bands of a film, in VASP (24 atoms): 7,431 s on 16 vCPUs (AMD EPYC).", "PBEsol single point of a bulk crystal, in VASP (1 atoms): 150 s on 16 vCPUs (AMD EPYC).", "r²SCAN bands of a film, in VASP (24 atoms): 39,998 s on 16 vCPUs (AMD EPYC).", "r²SCAN single point of a film, in VASP (24 atoms): 25,139 s on 16 vCPUs (Intel Xeon).", "r²SCAN single point of a bulk crystal, in VASP (1 atoms): 495 s on 16 vCPUs (Intel Xeon).", "RPBE bands of a film, in VASP (24 atoms): 9,957 s on 16 vCPUs (Intel Xeon).", "RPBE single point of a film, in VASP (24 atoms): 4,630 s on 16 vCPUs (Intel Xeon).", "RPBE single point of a bulk crystal, in VASP (1 atoms): 133 s on 16 vCPUs (AMD EPYC)."]}